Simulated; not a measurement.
{"formula": "Rb2YScTe4", "space_group": "P2/m", "property": "self-trapping of a carrier as a small polaron", "of": {"carrier": "hole"}, "method": {"name": "r²SCAN+rVV10 supercell at one k-point, searched from several distortions in PBEsol, with the carrier's self-interaction avoided by taking its energy from an orbital of the distorted, neutral cell and its forces from a run with a twentieth of it, and corrected for the cell's size", "program": "VASP 6.6.1, with our DFT code for the permittivities, and pydefect 0.10.1 for the correction", "known_error": "In 34 cases in oxides and halides, of which only three were free holes, it agreed with measurement on whether a carrier traps itself."}, "notes": ["A starting distortion around a single atom was calculated for Te, and for no other element.", "Only a few of the crystal's bonds and sites were distorted, so a trap elsewhere isn't ruled out.", "The values leave out spin–orbit coupling.", "The remaining notes are on the crystal's structure and ground state.", "The gap in r²SCAN+rVV10 is typically 20 to 30% too narrow, by our tests.", "With spin–orbit coupling a gap in r²SCAN+rVV10 is usually too narrow, so it needn't be nearer the real one than the gap without."], "structure": {"cell": {"a": 7.622, "b": 4.396, "c": 8.789, "beta": 106.77}, "sites": [["Rb", "1a", 0, 0, 0], ["Rb", "1e", 0.5, 0.5, 0], ["Y", "1f", 0, 0.5, 0.5], ["Sc", "1g", 0.5, 0, 0.5], ["Te", "2m", 0.2433, 0, 0.6993], ["Te", "2n", 0.2786, 0.5, 0.306]], "relaxed_in": "r²SCAN+rVV10", "starting_structure": "a calculated one from the Alexandria database"}, "values": {"trapping_energy_eV": 0.0}, "ground_state": {"method": "r²SCAN+rVV10", "program": "our DFT code", "energy_above_hull_meV_per_atom": 8, "magnetic_order": "none"}, "notes_on_the_results": {"notes": ["The supercell has 48 atoms, and its images lie 9.8 Å apart. In that cell, at one mean-value k-point, away from Γ, VASP relaxed four starting distortions with PBEsol, and then with r²SCAN+rVV10 the lowest that stayed localised and the likeliest that didn't. In r²SCAN+rVV10, at that k-point, the undistorted cell's highest filled orbital is 87% on Te and 7% on Y, counting only what lies within spheres about the atoms.", "No self-trapped hole was found. Held on a pair of Te that were 4.17 Å apart, it costs 0.42 eV more than a free hole at the valence-band top, and is on the verge of spreading out. So the trapping energy is given as 0. A large polaron, wider than the cell, isn't ruled out."]}, "run_times": {"this_property": ["Our DFT code, r²SCAN single point, 2 runs (8 atoms): 12 s (36 k-points) and 16 s (140 k-points) on 4 vCPUs (Intel Xeon).", "Our DFT code, r²SCAN single point with band energies (8 atoms, 36 k-points, bands at 96 k-points): 5 s on 16 vCPUs (AMD EPYC).", "Our DFT code, r²SCAN single point with band energies (8 atoms, 36 k-points, bands at 21 k-points): 12 s on 4 vCPUs (Intel Xeon).", "Our DFT code, r²SCAN DFPT Γ-point phonons, permittivity and Born charges with their ground state (8 atoms, 80 k-points, further k-points of its own for the field's response): 43 s on 16 vCPUs (AMD EPYC).", "pydefect, finite-size charge corrections, 4 runs: 3 to 5 s each on 4 vCPUs (AMD EPYC), summing to 14 s."]}}